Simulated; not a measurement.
{"formula": "CoPd6Cu", "space_group": "P4/mmm", "property": "electric field gradients and quadrupole couplings", "method": {"name": "r²SCAN", "program": "our DFT code", "known_error": "In our tests on 74 crystals, none a known magnet or with a U, 83 quadrupole couplings lay typically 10% from the measured ones, but small ones can be far off, and in four salts with nearly degenerate d orbitals Fe's Mössbauer splittings were mostly 1.6 to 3 times too large."}, "notes": ["The gradients are for atoms at rest. Vzz is the tensor's principal value of largest size. A coupling is the size of eQVzz/h, for the isotope's tabulated quadrupole moment Q (Stone, IAEA, INDC(NDS)-0833, 2021). A site's number counts its element's sites in the structure's order.", "The gradients are those of the magnetic state, whose order, uneven filling of the orbitals or slight distortion can give a site a gradient or an asymmetry that the structure's symmetry forbids. Where it makes a site's atoms differ, the largest is given. An NQR line leaves out the hyperfine field of that order, which would split it.", "The remaining notes are on the crystal's structure and ground state.", "r²SCAN puts the magnetic metals Cr, Fe and Co too low in energy beside many of their compounds, so one that has been made can seem unstable, most of all where that element is among its competing phases.", "r²SCAN can give a metal moments that are too large, or that the real one lacks, and can choose the wrong order."], "caution": "Some of these results are doubtful; see the notes after them.", "structure": {"cell": {"a": 3.831, "c": 7.741}, "sites": [["Co", "1a", 0, 0, 0], ["Pd", "1c", 0.5, 0.5, 0], ["Pd", "1d", 0.5, 0.5, 0.5], ["Pd", "4i", 0, 0.5, 0.2487], ["Cu", "1b", 0, 0, 0.5]], "relaxed_in": "r²SCAN", "starting_structure": "a calculated one from the Alexandria database"}, "values": {"sites": {"Co": {"Vzz_1e21_V_per_m2": -3.04, "asymmetry": 0.0, "isotope": "59Co", "quadrupole_coupling_size_MHz": 30.9, "highest_NQR_line_MHz": 6.62}, "Pd1": {"Vzz_1e21_V_per_m2": -2.22, "asymmetry": 0.0, "isotope": "105Pd", "quadrupole_coupling_size_MHz": 35.4, "highest_NQR_line_MHz": 10.6}, "Pd2": {"Vzz_1e21_V_per_m2": 0.82, "asymmetry": 0.0, "isotope": "105Pd", "quadrupole_coupling_size_MHz": 13.1, "highest_NQR_line_MHz": 3.93}, "Pd3": {"Vzz_1e21_V_per_m2": -0.6, "asymmetry": 0.2, "isotope": "105Pd", "quadrupole_coupling_size_MHz": 9.56, "highest_NQR_line_MHz": 2.84}, "Cu": {"Vzz_1e21_V_per_m2": -0.03}}}, "ground_state": {"method": "r²SCAN", "program": "our DFT code", "energy_above_hull_meV_per_atom": 24, "magnetic_order": "ferromagnetic", "kind_of_order_is_decided_in_this_method": false}, "notes_on_the_results": {"notes": ["By Löwdin's projections, Cu's d orbitals hold 9.77 electrons, and dxy + dx²−y² − (dxz + dyz)/2 − dz² is −0.01, with z along the axis of Vzz. These counts move charge from anions to cations, so they compare only between sites with like neighbours, and to about 0.03 electron. A positive imbalance makes Vzz more positive, but uneven p orbitals, which aren't counted, often outweigh it.", "The gradient at Pd1, Pd2 and Pd3 is what is left of large parts that cancel. In our repeats of gradients over 0.3 × 10²¹ V/m² that passed our other checks, our DFT code's and VASP's sizes differed by over a quarter at 3 of 36 sites of Pd and 12 of 55 of Pt.", "At Co, Pd1, Pd2 and Pd3, a coarser mesh of k-points may change the gradient by up to a quarter, or by 0.04 × 10²¹ V/m² where it is small.", "At Cu the asymmetry comes out as 0.00, with Vzz along c, and 63Cu's coupling and highest NQR line as 0.164 and 0.082 MHz. Only Vzz is given as a value, and it shows only that the gradient is near zero, since in a metal so small a one may be mostly the k-mesh's noise.", "The remaining notes are on the crystal's structure and ground state.", "The magnetic order is undecided, since the lowest states are too close to rank with confidence."]}, "run_times": {"this_property": ["Our DFT code, r²SCAN single point with electric field gradients, 2 runs (8 atoms, spin-polarised): 56 s (1,620 k-points) and 2.0 min (3,388 k-points) on 16 vCPUs.", "Our DFT code, r²SCAN single point (8 atoms, 784 k-points, spin-polarised): 1.9 min on 4 vCPUs (AMD EPYC).", "Together these used 54 vCPU-minutes."]}}